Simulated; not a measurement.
{"formula": "La2Co2O5", "space_group": "Pnma", "property": "band gap and magnetic moments under pressure", "method": {"name": "r²SCAN+U (U = 2.3 eV on Co), from cells of slightly less and more volume with the shape and atoms relaxed, at 0 K", "program": "dft", "known_error": "In our tests of r²SCAN on nine mostly stiff crystals without moments, the gap's dE/d ln V was on average 1.0 eV from the measured one and its dE/dP 7 meV per GPa, though a soft crystal's error per GPa can be many times that, and those tests say nothing of a magnet's slopes."}, "notes": ["The remaining notes are on the crystal's structure and ground state.", "In our tests on oxides, the gap in r²SCAN with a U missed measured ones by 0.5 eV on average, and was about as often too wide as too narrow.", "r²SCAN+U can choose the wrong magnetic order, or give one to a crystal that really has none."], "structure": {"cell": {"a": 5.523, "b": 15.888, "c": 5.676}, "sites": [["La", "8d", 0.0303, 0.1125, 0.4862], ["Co", "4a", 0, 0, 0], ["Co", "4c", 0.0508, 0.25, 0.9467], ["O", "4c", 0.4071, 0.25, 0.8807], ["O", "8d", 0.0326, 0.6407, 0.9213], ["O", "8d", 0.284, 0.0172, 0.7821]], "relaxed_in": "r²SCAN+U (U = 2.3 eV on Co)", "starting_structure": "a calculated one from the Materials Project"}, "values": {"gap_slope_with_pressure_meV_per_GPa": -62.7, "gap_slope_with_log_volume_eV": 7.1, "least_direct_gap_slope_with_log_volume_eV": 7.1, "log_moment_slope_with_log_volume": 0.16, "hydrostatic_bulk_modulus_GPa": 113}, "ground_state": {"method": "r²SCAN+U", "program": "dft", "energy_above_hull_meV_per_atom": 24, "band_gap_eV": 2.49, "magnetic_order": "antiferromagnetic"}, "notes_on_the_results": {"notes": ["With 2% less and more volume (steps of 0.02 in ln V), and the shape and atoms relaxed, in the same magnetic order, the pressure changes by +2.24 and −2.29 GPa, which is a bulk modulus of 113 GPa. Each 1% of volume changes a by 0.63%, b by 0.23% and c by 0.13%.", "The r²SCAN+U gap changes by −149 meV when squeezed and by +136 meV when stretched, so dE/d ln V is 7.10 eV and dE/dP is −62.7 meV per GPa.", "The gap stays direct, so the least direct gap has nearly the same slope.", "The integral of the spin density's size, which is 0.63 μB per atom, changes by −0.34% when squeezed and by +0.30% when stretched, so d ln m/d ln V is 0.16."]}, "run_times": {"this_property": ["r²SCAN+U relaxation in a fixed cell, 8 runs (36 atoms, 100 k-points, spin-polarised): from 3.8 min (4 steps) to 8.6 min (6 steps) on 16 vCPUs (AMD EPYC), summing to 43 min.", "r²SCAN+U single point with band energies, 3 runs (36 atoms, 100 k-points, bands at 40 k-points, spin-polarised): 77 s to 1.9 min each on 16 vCPUs (AMD EPYC), summing to 5.0 min.", "Together these used 13 vCPU-hours."]}}